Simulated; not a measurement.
{"material": "amorphous SiO₂/largely crystalline HfO₂ with an oxide layer of 75% Yb and 25% Sr", "family": "dipole layers between amorphous silica and largely crystalline hafnia", "design": {"dopant": "Yb", "codopant": "Sr", "share": 25}, "added_cations_1e14_per_cm2": {"Sr": 1.81, "Yb": 5.44}, "method": "Learned potentials made this structure. NEP89 quenched the two films, and PET-MAD relaxed them, and then, with every mass set to 25 u, melted the middle of the stack at 5000 K, held it at 3200 K for 4.5 ps, cooled it to 1400 K in 9 ps and then to 100 K, and relaxed it. r²SCAN in VASP at 420 eV (PAW, Γ point, dipole correction) then relaxed it for up to 12 steps, towards 0.12 eV/Å. Atoms tagged 0 stayed where the potentials put them, and those tagged 2 moved as one body. A threshold shift is the vacuum step of a blank, which is the same stack with a layer of HfO₂, less this stack's. The learned potential is poor for open 4f shells, so it melted Lu in place of Yb, and only the DFT relaxation tells the two apart. There Yb is trivalent, with its 4f electrons held in the core, so their levels are left out of the gap. Our DFT code has no PAW file of Eu, Gd or Yb with 4f in the core, so VASP calculated these cells. The undoped ones are our DFT code's.", "check_against_measurements": "This method missed its check: for six elements, differences between mean shifts were 0.32 V off, where 0.25 was allowed and predicting no change gives 0.44. That supports a large change's direction, and not its size. The other quantities are unchecked. Measured with Sr alone, in other stacks: the most negative of five caps of unknown dose (Kirsch et al., Applied Physics Letters, 2008), whose shifts were 0.25 to 0.6 V in size (Sivasubramani et al., VLSI Symposium 2007). No measured shift was compared for Yb.", "limits": "There is no silicon channel, gate metal or fixed charge, and the layer was put at the interface by hand. The potentials have no explicit long-range electrostatics. PET-MAD's energies favour large dipoles more than r²SCAN's do, so it probably exaggerates differences between layers. The slab's free faces can set its gap. The melt's height is fixed by an assumed volume for each oxide, which the added thickness mostly repeats.", "note": "This is one small glass. Its step scatters from glass to glass by 0.6 to 1.2 V, depending on the layer, so only the mean of many is a prediction. A state's shares are of its weight inside VASP's PAW spheres, and another division would give other shares.", "zero_of_the_shifts": "The blank only adds HfO₂ to HfO₂, which should shift nothing, yet its vacuum step lies 0.26 ± 0.05 V from that of the stack with no layer, for an unknown cause. So the zero of these shifts is unsure by about that much, and those from the blank were mostly more negative than the measured ones.", "threshold_shift_of_all_cells_V": {"mean": -0.468, "standard_error": 0.078, "cells": 127, "mean_from_the_stack_with_no_layer": -0.205}, "r2SCAN": {"vacuum_step_hafnia_less_silica_eV": -1.117, "slab_gap_eV": 4.213, "highest_filled_state_shares": {"Si": 0.0, "O": 0.98, "Hf": 0.0, "Yb": 0.0, "Sr": 0.02}, "lowest_empty_state_shares": {"Si": 0.0, "O": 0.19, "Hf": 0.67, "Yb": 0.13, "Sr": 0.01}, "threshold_shift_V": -0.41, "largest_force_left_eV_per_angstrom": 0.292, "dopants": {"Sr": {"effective_coordination_number": 4.07, "oxygen_bond_angstrom": 2.501, "share_of_its_oxygens_on_Si": 0.9, "share_of_its_oxygens_on_Hf": 0.1}, "Yb": {"effective_coordination_number": 5.19, "oxygen_bond_angstrom": 2.204, "share_of_its_oxygens_on_Si": 0.52, "share_of_its_oxygens_on_Hf": 0.57}}, "Si_O_Si_bridges": 40, "oxygens_on_one_Si": 16, "O_O_bonds": 0}, "structure_from_the_learned_potentials": {"cell_angstrom": [10.5, 10.5, 29.0], "elements": "Si Si O O Si O Si O Si Si O O O O O O Si O O Si O O Si O O O O O Si O O O O Si O O Si Si O O Si O Si Si O O Si Si O O O O O O Si O O O O O O O Si O O Si O Si Si O O Si O O O Hf Hf O Hf Hf O Hf Hf O O O O O O Hf O O O O O O O O O Hf Hf O O O Hf Hf O O O Hf O O O O Hf O Hf O O Hf Hf O Hf Hf Hf Hf O O O O O Hf O Hf O O O O O Hf O O O Hf O Yb O Yb O Sr O O O Sr O Yb Yb O O Yb O Yb O", "tags": "1010111100011110001000011011000000011001111000111010100111000110000100011122122211121221221112212221211211121222212111221211212111222211212111221111111111111111111", "positions_angstrom": [[9.984, 4.17, 11.568], [3.743, 7.962, 6.049], [9.385, 7.028, 10.272], [6.683, 7.696, 7.944], [8.088, 6.534, 11.137], [1.215, 7.805, 9.409], [10.17, 1.832, 13.497], [2.724, 5.641, 9.14], [7.82, 4.75, 7.102], [2.595, 2.684, 7.379], [5.491, 1.182, 6.216], [2.627, 10.368, 16.543], [10.076, 7.576, 13.87], [9.242, 1.809, 14.801], [5.891, 9.979, 10.367], [7.615, 5.301, 8.621], [2.109, 6.927, 8.359], [10.08, 1.79, 8.215], [6.633, 6.666, 10.412], [6.416, 6.373, 8.829], [4.412, 10.348, 8.178], [3.906, 3.559, 7.698], [4.159, 0.345, 6.641], [4.131, 1.963, 16.678], [2.786, 6.485, 13.73], [9.396, 4.462, 6.939], [5.432, 2.579, 12.205], [5.709, 1.051, 14.382], [6.806, 7.455, 6.332], [1.114, 6.364, 7.227], [6.284, 1.548, 8.712], [2.072, 2.208, 8.815], [2.573, 7.153, 5.197], [4.028, 4.717, 8.819], [5.128, 5.672, 8.166], [0.005, 3.55, 10.144], [10.125, 8.192, 9.45], [6.64, 1.864, 7.147], [7.368, 5.939, 6.077], [4.157, 1.484, 10.266], [3.452, 7.102, 15.109], [0.662, 5.022, 12.341], [0.423, 10.273, 11.423], [9.496, 8.738, 6.404], [3.752, 9.564, 5.749], [1.523, 3.654, 6.705], [5.381, 2.589, 13.819], [0.585, 2.183, 9.443], [4.641, 4.096, 10.163], [0.493, 5.216, 5.009], [7.933, 7.59, 12.358], [6.892, 3.44, 6.869], [9.487, 2.938, 12.5], [9.544, 8.254, 7.966], [1.056, 6.641, 5.635], [8.6, 5.056, 11.545], [9.842, 9.531, 10.362], [0.817, 1.088, 10.597], [3.296, 7.754, 7.614], [2.926, 1.389, 6.488], [8.011, 1.134, 6.749], [10.049, 0.401, 12.674], [4.219, 2.843, 11.125], [10.473, 7.84, 5.452], [5.292, 7.533, 5.717], [9.605, 1.288, 6.721], [10.063, 10.273, 6.339], [5.198, 0.529, 9.438], [0.107, 3.94, 6.001], [7.954, 8.522, 5.862], [10.096, 2.412, 5.613], [8.499, 7.888, 13.922], [3.148, 2.143, 19.51], [7.044, 2.271, 16.71], [1.86, 3.989, 22.174], [8.58, 0.488, 23.556], [6.814, 2.167, 18.64], [4.578, 7.494, 21.98], [3.333, 0.49, 23.565], [5.994, 2.24, 22.455], [8.095, 3.62, 19.222], [2.211, 8.947, 17.83], [2.199, 4.013, 13.655], [9.831, 3.993, 21.97], [0.213, 2.247, 20.209], [9.83, 0.491, 21.973], [4.629, 2.244, 23.932], [5.811, 9.269, 20.32], [4.579, 0.494, 21.977], [0.747, 5.74, 22.455], [2.89, 3.319, 11.876], [3.025, 4.088, 17.792], [6.867, 5.329, 16.886], [9.828, 7.492, 21.97], [1.859, 7.492, 22.175], [6.402, 3.617, 14.507], [9.877, 2.243, 23.93], [7.437, 9.241, 23.979], [7.437, 5.736, 23.984], [7.058, 9.426, 18.667], [5.994, 9.24, 22.457], [1.503, 4.715, 15.469], [5.531, 3.894, 18.508], [2.187, 2.241, 23.991], [10.198, 7.445, 19.829], [10.082, 0.323, 19.724], [3.294, 6.034, 19.362], [2.188, 9.241, 23.99], [0.592, 9.209, 20.422], [3.332, 7.491, 23.567], [7.109, 0.49, 22.164], [4.579, 3.998, 21.98], [1.859, 0.491, 22.177], [4.217, 8.335, 17.744], [0.746, 2.24, 22.459], [5.688, 2.115, 20.393], [7.033, 5.43, 18.848], [8.903, 8.884, 19.174], [9.878, 9.237, 23.93], [8.583, 7.487, 23.556], [9.991, 4.126, 19.757], [7.436, 2.238, 23.978], [4.279, 0.543, 19.97], [4.544, 7.599, 19.652], [0.746, 9.24, 22.458], [1.741, 5.529, 17.252], [7.109, 3.991, 22.165], [3.188, 9.321, 19.703], [6.438, 7.427, 18.509], [0.913, 0.231, 18.289], [7.106, 7.488, 22.172], [3.332, 3.99, 23.566], [9.878, 5.738, 23.927], [8.582, 3.988, 23.554], [0.659, 5.67, 20.4], [3.946, 3.244, 14.341], [4.629, 5.741, 23.941], [8.2, 0.738, 18.968], [2.186, 5.741, 23.986], [4.0, 4.162, 19.726], [2.252, 7.398, 16.2], [5.645, 5.73, 20.323], [4.631, 9.243, 23.936], [5.992, 5.738, 22.463], [5.535, 0.439, 18.376], [1.14, 7.214, 12.656], [0.894, 7.357, 18.227], [2.248, 1.974, 17.498], [8.816, 6.008, 19.465], [7.58, 10.115, 11.776], [6.804, 9.493, 16.646], [4.484, 8.364, 14.993], [4.377, 5.932, 15.813], [8.484, 4.35, 15.328], [1.142, 2.345, 13.866], [6.097, 7.327, 16.215], [5.058, 3.897, 16.317], [8.065, 9.439, 14.113], [0.264, 4.33, 17.932], [7.606, 0.639, 15.363], [1.427, 9.161, 11.914], [4.663, 10.449, 16.176], [7.748, 6.889, 14.928]]}, "structure_after_r2SCAN": {"cell_angstrom": [10.5, 10.5, 29.0], "elements": "Si Si O O Si O Si O Si Si O O O O O O Si O O Si O O Si O O O O O Si O O O O Si O O Si Si O O Si O Si Si O O Si Si O O O O O O Si O O O O O O O Si O O Si O Si Si O O Si O O O Hf Hf O Hf Hf O Hf Hf O O O O O O Hf O O O O O O O O O Hf Hf O O O Hf Hf O O O Hf O O O O Hf O Hf O O Hf Hf O Hf Hf Hf Hf O O O O O Hf O Hf O O O O O Hf O O O Hf O Yb O Yb O Sr O O O Sr O Yb Yb O O Yb O Yb O", "tags": "1010111100011110001000011011000000011001111000111010100111000110000100011122122211121221221112212221211211121222212111221211212111222211212111221111111111111111111", "positions_angstrom": [[9.921, 3.938, 11.705], [3.743, 7.962, 6.049], [9.409, 6.827, 10.216], [6.683, 7.696, 7.944], [8.125, 6.346, 11.108], [1.201, 7.795, 9.396], [10.076, 1.604, 13.57], [2.725, 5.64, 9.138], [7.82, 4.75, 7.102], [2.595, 2.684, 7.379], [5.491, 1.182, 6.216], [2.517, 9.771, 16.707], [10.055, 7.13, 14.076], [9.21, 1.415, 14.909], [5.89, 9.942, 10.35], [7.615, 5.301, 8.621], [2.109, 6.927, 8.359], [10.08, 1.79, 8.215], [6.661, 6.63, 10.421], [6.416, 6.373, 8.829], [4.412, 10.348, 8.178], [3.906, 3.559, 7.698], [4.159, 0.345, 6.641], [3.893, 1.418, 16.571], [2.694, 5.979, 13.836], [9.396, 4.462, 6.939], [5.473, 2.442, 12.157], [5.816, 0.645, 14.189], [6.806, 7.455, 6.332], [1.114, 6.364, 7.227], [6.284, 1.548, 8.712], [2.072, 2.208, 8.815], [2.573, 7.153, 5.197], [4.028, 4.717, 8.819], [5.128, 5.672, 8.166], [-0.032, 3.202, 10.364], [10.087, 8.075, 9.454], [6.64, 1.864, 7.147], [7.368, 5.939, 6.077], [4.142, 1.454, 10.23], [3.339, 6.542, 15.253], [0.611, 4.781, 12.444], [0.304, 10.062, 11.42], [9.496, 8.738, 6.404], [3.752, 9.564, 5.749], [1.523, 3.654, 6.705], [5.437, 2.215, 13.752], [0.611, 1.988, 9.479], [4.621, 4.078, 10.172], [0.493, 5.216, 5.009], [8.034, 7.312, 12.408], [6.892, 3.44, 6.869], [9.347, 2.862, 12.794], [9.544, 8.254, 7.966], [1.056, 6.641, 5.635], [8.575, 4.844, 11.485], [9.687, 9.347, 10.404], [0.885, 0.731, 10.468], [3.296, 7.754, 7.614], [2.926, 1.389, 6.488], [8.011, 1.134, 6.749], [9.877, 0.312, 12.561], [4.24, 2.792, 11.116], [10.473, 7.84, 5.452], [5.292, 7.533, 5.717], [9.605, 1.288, 6.721], [10.063, 10.273, 6.339], [5.213, 0.514, 9.434], [0.107, 3.94, 6.001], [7.954, 8.522, 5.862], [10.096, 2.412, 5.613], [8.488, 7.49, 14.022], [2.899, 1.462, 19.522], [6.684, 1.614, 16.803], [1.498, 3.34, 22.206], [8.218, -0.161, 23.587], [6.528, 1.545, 18.741], [4.217, 6.845, 22.012], [2.971, -0.159, 23.597], [5.632, 1.591, 22.487], [7.83, 2.987, 19.254], [2.001, 8.315, 17.9], [2.219, 3.686, 13.724], [9.469, 3.343, 22.001], [-0.09, 1.605, 20.254], [9.468, -0.158, 22.005], [4.267, 1.595, 23.963], [5.509, 8.648, 20.36], [4.217, -0.155, 22.009], [0.385, 5.091, 22.487], [2.914, 3.218, 11.904], [2.763, 3.406, 17.905], [6.777, 4.772, 16.937], [9.466, 6.842, 22.002], [1.498, 6.843, 22.207], [6.431, 3.162, 14.582], [9.516, 1.594, 23.961], [7.076, 8.592, 24.011], [7.075, 5.087, 24.016], [6.788, 8.812, 18.714], [5.632, 8.591, 22.489], [1.471, 4.187, 15.588], [5.299, 3.287, 18.517], [1.825, 1.592, 24.022], [9.914, 6.817, 19.866], [9.805, -0.323, 19.744], [3.028, 5.395, 19.311], [1.826, 8.592, 24.022], [0.28, 8.574, 20.468], [2.97, 6.842, 23.599], [6.747, -0.159, 22.196], [4.217, 3.349, 22.012], [1.497, -0.158, 22.209], [4.008, 7.694, 17.853], [0.384, 1.591, 22.491], [5.366, 1.502, 20.43], [6.788, 4.807, 18.896], [8.638, 8.256, 19.178], [9.516, 8.588, 23.962], [8.221, 6.838, 23.588], [9.717, 3.491, 19.789], [7.074, 1.589, 24.01], [3.987, -0.128, 20.012], [4.298, 6.943, 19.699], [0.384, 8.591, 22.49], [1.566, 4.929, 17.424], [6.748, 3.341, 22.197], [2.897, 8.678, 19.759], [6.223, 6.804, 18.583], [0.611, -0.4, 18.292], [6.744, 6.839, 22.203], [2.97, 3.341, 23.598], [9.516, 5.089, 23.958], [8.22, 3.339, 23.586], [0.367, 5.035, 20.444], [3.969, 2.8, 14.297], [4.267, 5.092, 23.973], [7.902, 0.11, 19.07], [1.824, 5.092, 24.018], [3.754, 3.493, 19.726], [2.113, 6.8, 16.323], [5.341, 5.082, 20.354], [4.269, 8.594, 23.968], [5.63, 5.089, 22.494], [5.242, -0.172, 18.416], [1.091, 6.922, 12.795], [0.648, 6.747, 18.296], [2.043, 1.335, 17.504], [8.541, 5.364, 19.571], [7.398, 9.826, 11.976], [6.612, 8.94, 16.709], [4.342, 7.827, 15.125], [4.292, 5.364, 15.893], [8.499, 4.076, 15.31], [1.102, 2.029, 13.798], [5.997, 6.761, 16.268], [4.984, 3.282, 16.319], [8.109, 9.041, 14.263], [0.015, 3.77, 17.983], [7.556, 0.207, 15.465], [1.199, 8.912, 12.043], [4.529, 9.926, 16.251], [7.634, 6.46, 14.924]]}, "run_times": ["melt and quench of 2 cells with the learned potential PET-MAD, 64 runs (163 atoms): 2,283 to 5,986 s each on 4 vCPUs (AMD EPYC, Intel Xeon).", "r²SCAN relaxation in VASP, 127 runs (163 atoms): 1,312 to 5,011 s each on 16 vCPUs (AMD EPYC, Intel Xeon).", "HSE06 single point in VASP, 4 runs (163 atoms): 970 to 1,998 s each on 16 vCPUs (AMD EPYC)."]}